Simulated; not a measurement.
{"formula": "BiPO4", "space_group": "P2_1/m", "property": "surface energy and band edges", "of": {"face": "(1 0 -1)", "termination": "O, with O at 0.73 Å and P at 1.34 Å beneath it as cut"}, "method": {"name": "r²SCAN on a slab", "program": "dft"}, "notes": ["The cut breaks 4.4 Bi–O (2.18 Å) bonds per nm², besides 4.4 Bi–O (2.89 Å) contacts, for the two new faces together.", "The slab is bare and stoichiometric. A learned potential (PET-OMat) chose its cut and starting positions, from which r²SCAN relaxed it.", "The values leave out spin–orbit coupling.", "The remaining notes are on the crystal's structure and ground state.", "With spin–orbit coupling a gap in r²SCAN is usually too narrow, so it needn't be nearer the real one than the gap without."], "caution": "Some of these results are doubtful; see the notes after them.", "values": {"surface_energy_J_per_m2": null, "ionisation_energy_eV": null, "electron_affinity_eV": null}, "structure": {"cell": {"a": 4.729, "b": 7.104, "c": 4.883, "beta": 96.69}, "sites": [["Bi", "2e", 0.1628, 0.25, 0.1396], ["P", "2e", 0.6934, 0.25, 0.6258], ["O", "2e", 0.3676, 0.25, 0.6048], ["O", "2e", 0.764, 0.25, 0.3238], ["O", "4f", 0.174, 0.5801, 0.2095]], "relaxed_in": "r²SCAN", "starting_structure": "a measured one from the Crystallography Open Database", "slab": {"atoms": 36, "thickness_A": 10.8, "surface_cell": {"a": 6.39, "b": 7.1, "gamma": 90.0}}}, "ground_state": {"method": "r²SCAN", "program": "dft", "energy_above_hull_meV_per_atom": 0, "magnetic_order": "none"}, "notes_on_the_results": {"notes": ["More than 3.5 Å below the face, neighbouring atoms move 0.5 Å against each other as the slab relaxes, so it may no longer be a piece of this crystal. So its figures are unreliable, and none is given as a value.", "The remaining notes are on the crystal's structure and ground state.", "Without spin–orbit coupling, a wide gap in r²SCAN of an oxide of Bi is typically within about 10% of the measured edge of absorption."], "on_the_method": {"known_error": "None applies, since it gives no value."}}, "run_times": {"this_property": ["The learned potential PET-OMat, first guess at the structure, which DFT may not use (12 atoms): 9 s on 4 vCPUs (AMD EPYC).", "The learned potential PET-OMat, screening and relaxations of candidate slabs, 3 runs (at most 128 atoms): from 2.0 min (1 face) to 8.7 min (13 faces) on 16 vCPUs, summing to 13 min.", "r²SCAN relaxation in a fixed cell, 5 runs (cell with vacuum): from 17 s (24 atoms, 16 k-points, 9 steps) to 36 s (72 atoms, 9 k-points, 7 steps) on 16 vCPUs (AMD EPYC), summing to 2.1 min.", "r²SCAN single point, 5 runs (cell with vacuum): from 10 s (24 atoms, 25 k-points) to 16 s (72 atoms, 9 k-points) on 16 vCPUs (AMD EPYC), summing to 65 s.", "r²SCAN single point, 5 runs: from 6 s (12 atoms, 72 k-points) to 27 s (48 atoms, 4 k-points, cell with vacuum) on 4 vCPUs (AMD EPYC), summing to 59 s.", "r²SCAN single point with band energies, 2 runs (cell with vacuum): 27 s (36 atoms, 25 k-points, bands at 38 k-points) and 36 s (72 atoms, 9 k-points, bands at 16 k-points) on 16 vCPUs (AMD EPYC).", "r²SCAN single point with band energies, 2 runs (12 atoms, bands at 1 k-point): 5 s (45 k-points) and 6 s (48 k-points) on 4 vCPUs (AMD EPYC).", "HSE06 single point with band energies (12 atoms, 45 k-points, bands at 8 k-points): 18 s on 16 vCPUs (AMD EPYC).", "HSE06 single point, 2 runs (cell with vacuum): 1.7 min (24 atoms, 9 k-points) and 8.5 min (48 atoms, 4 k-points) on 16 vCPUs (AMD EPYC).", "Together these used 7.5 vCPU-hours.", "These runs were for 3 cuts of its faces together."]}}